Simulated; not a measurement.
{"formula": "CdZn4Te4S", "space_group": "Imm2", "property": "point defect", "of": {"defect": "S on Te's site", "site": ["Te", "4d", 0, 0.1009, 0.3018]}, "method": {"name": "HSE06 supercell at one k-point, with the atoms held where r²SCAN+rVV10 left them after a search in PBEsol, and corrected for its size", "program": "VASP 6.6.1, with our DFT code for the band gap and the permittivities, and pydefect 0.10.1 for the correction", "known_error": "This sort of defect wasn't checked systematically, but donors' levels deeper than 0.1 eV were 0.3 eV from measured ones on average, and anion vacancies' 0.5 eV."}, "notes": ["Charges from +2 to −2 were calculated, in a supercell of 50 atoms whose images lie 10.5 Å apart. There, at one mean-value k-point, away from Γ, VASP relaxed 18 defect structures with PBEsol, and then, with r²SCAN+rVV10, the best at each charge that the defect held. A relaxation stops, often at its first step in the second functional, once it is predicted to gain under 4 meV more in the first or 8 meV in the second, and that gain is counted. One that runs out of steps may have up to 50 meV left. The size correction (after Kumagai and Oba) uses a static permittivity of 10.2 to 10.3 by axis. Of two sites it is on the one that is lowest at a charge of 0, by 0.03 eV in PBEsol. Its other charges were started only there, and on another site its levels may differ.", "An electron that might trap itself beside it wasn't sought. Only the nearest neighbours are listed, so longer bonds may be left out.", "The remaining notes are on the crystal's structure and ground state.", "The gap in r²SCAN+rVV10 is typically 20 to 30% too narrow, by our tests.", "With spin–orbit coupling a gap in r²SCAN+rVV10 is usually too narrow, so it needn't be nearer the real one than the gap without."], "structure": {"cell": {"a": 4.276, "b": 21.19, "c": 6.039}, "sites": [["Cd", "2a", 0, 0, 0], ["Zn", "4d", 0, 0.2031, 0.0543], ["Zn", "4d", 0, 0.4078, 0.0528], ["Te", "4d", 0, 0.1009, 0.3018], ["Te", "4d", 0, 0.3045, 0.3023], ["S", "2b", 0, 0.5, 0.2638]], "relaxed_in": "r²SCAN+rVV10", "starting_structure": "a calculated one, made by putting other elements into a structure from the Materials Project or the Crystallography Open Database and relaxing it with the learned potential PET-OMat"}, "values": {"host_band_gap_eV": 2.01, "stable_charges": [0], "transition_levels": []}, "ground_state": {"method": "r²SCAN+rVV10", "program": "our DFT code", "energy_above_hull_meV_per_atom": 28, "magnetic_order": "none"}, "notes_on_the_results": {"notes": ["VASP then ran HSE06 on one of the defect's structures and on the perfect cell, with the atoms held. Those are the states that were stable in r²SCAN or might become so, and the hybrid hasn't tested any other charge. The valence-band top is the perfect cell's highest level, moved by r²SCAN's step from its k-point to the true top, and the gap of 2.0 eV is HSE06's by our DFT code. These values leave out spin–orbit coupling, which narrows the ground state's gap by 0.20 eV.", "The defect is neutral at every Fermi level, with no level found in the gap. No positive state was found to be stable in the gap. No negative state was found to be stable in the gap.", "Counting from the valence-band top, the study from r²SCAN+rVV10's energies, in the same gap, has no level in the gap.", "At a charge of 0, it has 3 Zn at 2.39 Å and 1 Cd at 2.62 Å, where Te had 3 Zn at 2.63 Å and 1 Cd at 2.81 Å."]}, "run_times": {"this_property": ["Our DFT code, r²SCAN single point (10 atoms, 36 k-points): 5 s on 4 vCPUs (AMD EPYC 9R45).", "Our DFT code, r²SCAN single point (10 atoms, 200 k-points): 8 s on 16 vCPUs (Intel Xeon).", "Our DFT code, r²SCAN single point with band energies, 3 runs (10 atoms): from 15 s (36 k-points, bands at 4 k-points) to 32 s (36 k-points, bands at 60 k-points) on 4 vCPUs (Intel Xeon), summing to 68 s.", "Our DFT code, HSE06 single point with band energies (10 atoms, 48 k-points, bands at 1 k-point): 57 s on 16 vCPUs (AMD EPYC).", "Our DFT code, r²SCAN DFPT Γ-point phonons, permittivity and Born charges with their ground state (10 atoms, 64 k-points, 432-point k-mesh for the density and further k-points of its own for the field's response): 7 s on one H100 GPU.", "pydefect, finite-size charge corrections, 14 runs: 2 to 4 s each on 4 vCPUs, summing to 40 s.", "Its runs, timed or not, include those on the perfect crystal, and the semilocal search for the defect's structures."]}}